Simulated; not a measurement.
{"formula": "Ti3In2Al", "space_group": "P4/mmm", "property": "a calculation that gave no result", "of": {"calculation": "magnetocrystalline anisotropy", "settings": {"functional": "r2SCAN", "self-consistent": false}}, "method": {"name": "magnetocrystalline anisotropy, for the crystal as relaxed in r²SCAN", "program": "dft"}, "notes": ["The remaining notes are on the crystal's structure and ground state.", "r²SCAN can give a metal moments that are too large, or that the real one lacks, and can choose the wrong order."], "caution": "The crystal's structure or ground state is in some doubt; see the notes after the results.", "structure": {"cell": {"a": 2.932, "c": 12.635}, "sites": [["Ti", "1a", 0, 0, 0], ["Ti", "2g", 0, 0, 0.3502], ["In", "2h", 0.5, 0.5, 0.1747], ["Al", "1d", 0.5, 0.5, 0.5]], "relaxed_in": "r²SCAN", "starting_structure": "a calculated one from the Alexandria database"}, "ground_state": {"method": "r²SCAN", "program": "dft", "energy_above_hull_meV_per_atom": 3, "magnetic_order": "antiferromagnetic", "kind_of_order_is_decided_in_this_method": false}, "notes_on_the_results": {"notes": ["The anisotropy is not settled, since the spins' response to spin–orbit coupling could not be solved.", "The remaining notes are on the crystal's structure and ground state.", "The magnetic order is undecided, since the lowest states are too close to rank with confidence."]}, "run_times": {"this_calculation": ["r²SCAN single point with force-theorem magnetic anisotropy, stopped by an error (12 atoms, 162 k-points, spin-polarised): 33 s on 16 vCPUs (AMD EPYC)."]}}